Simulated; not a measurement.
{"formula": "Hf3CN2", "space_group": "Immm", "property": "surface energy and work function", "of": {"face": "(0 1 1)", "terminations": ["Hf, with C at 0.67 Å beneath it as cut", "N, with Hf at 0.69 Å and N at 1.37 Å beneath it as cut"]}, "method": {"name": "r²SCAN on a slab", "program": "dft", "known_error": "In our r²SCAN tests, work functions were 0.2 eV too low on average and up to 0.7 (37 faces of 16 crystals), and five elements' mean surface energies within 21% of measurement; compounds' are untested."}, "notes": ["The surface stress is rough: in our test on one face of a metal, it went from 0.8 to 1.9 N/m with the mesh and the thickness.", "The cut breaks 40.4 Hf–Hf (3.21 to 3.27 Å), 23.1 Hf–N (2.28 to 2.31 Å) and 5.8 Hf–C (2.28 Å) bonds per nm², for the two new faces together.", "The slab's two sides differ, so its energy and stress are their means, and any pair of numbers is in the order of the terminations.", "The slab is bare and stoichiometric. A learned potential (PET-OMat) chose its cut and starting positions, from which r²SCAN relaxed it, with its middle held. A reconstruction may have been missed, and no other thickness was tried.", "The values leave out spin–orbit coupling."], "structure": {"cell": {"a": 3.228, "b": 4.558, "c": 9.705}, "sites": [["Hf", "2a", 0, 0, 0], ["Hf", "4i", 0, 0, 0.3368], ["C", "2d", 0.5, 0, 0.5], ["N", "4j", 0.5, 0, 0.166]], "relaxed_in": "r²SCAN", "starting_structure": "a calculated one from the Alexandria database", "slab": {"atoms": 24, "thickness_A": 16.5, "surface_cell": {"a": 3.23, "b": 5.6, "gamma": 73.2}}}, "values": {"mean_surface_energy_J_per_m2": 2.49, "work_function_eV": [3.28, 3.71], "mean_tensile_surface_stress_averaged_over_directions_N_per_m": 0.7, "outer_atoms_move_out_from_slab_middle_A": [{"Hf": -0.13}, {"N": -0.25}]}, "ground_state": {"method": "r²SCAN", "program": "dft", "energy_above_hull_meV_per_atom": 2, "magnetic_order": "none"}, "notes_on_the_results": {"notes": ["Another cut of this face gives 2.71 J/m²."]}, "run_times": {"this_property": ["The learned potential PET-OMat, first guess at the structure, which DFT may not use (6 atoms): 8 s on 4 vCPUs (AMD EPYC).", "The learned potential PET-OMat, screening and relaxations of candidate slabs, 3 runs (at most 112 atoms): from 28 s (1 face) to 2.3 min (14 faces) on 16 vCPUs (AMD EPYC), summing to 3.4 min.", "r²SCAN relaxation in a fixed cell, 4 runs (cell with vacuum): from 23 s (18 atoms, 96 k-points, 5 steps) to 2.1 min (48 atoms, 42 k-points, 6 steps) on 16 vCPUs (AMD EPYC), summing to 4.5 min.", "r²SCAN single point, 7 runs: from 20 s (18 atoms, 204 k-points, cell with vacuum) to 3.0 min (48 atoms, 90 k-points, cell with vacuum) on 16 vCPUs (AMD EPYC), summing to 6.4 min.", "r²SCAN single point (6 atoms, 2,720 k-points): 90 s on 4 vCPUs (AMD EPYC).", "Together these used 3.9 vCPU-hours.", "These runs were for 4 cuts of its faces together."]}}